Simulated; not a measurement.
{"formula": "Bi2MgO4", "space_group": "C2/m", "property": "self-trapping of a carrier as a small polaron", "of": {"carrier": "electron"}, "method": {"name": "r²SCAN supercell at one k-point, searched from several distortions in PBEsol, with the carrier's self-interaction avoided by taking its energy from an orbital of the distorted, neutral cell and its forces from a run with a twentieth of it", "program": "VASP 6.6.1, with our DFT code for the permittivities", "known_error": "In 34 cases in oxides and halides, of which only three were free holes, it agreed with measurement on whether a carrier traps itself."}, "notes": ["A starting distortion around a single atom was calculated for Bi, and for no other element.", "The values leave out spin–orbit coupling."], "caution": "The crystal's structure or ground state is in some doubt; see the notes after the results.", "values": {"trapping_energy_eV": 0.0}, "structure": {"cell": {"a": 10.306, "b": 3.365, "c": 6.701, "beta": 115.17}, "sites": [["Bi", "4i", 0.2051, 0, 0.2265], ["Mg", "2c", 0, 0, 0.5], ["O", "4i", 0.1679, 0, 0.8056], ["O", "4i", 0.3779, 0, 0.5502]], "relaxed_in": "r²SCAN", "starting_structure": "a calculated one from the Materials Project"}, "ground_state": {"method": "r²SCAN", "program": "our DFT code", "energy_above_hull_meV_per_atom": 49, "magnetic_order": "none"}, "notes_on_the_results": {"notes": ["The supercell has 56 atoms, and its images lie 9.5 Å apart. In that cell, at one mean-value k-point, away from Γ, VASP relaxed three starting distortions with PBEsol, in which none bound the electron, and then the likeliest of them with r²SCAN. In r²SCAN, at that k-point, the undistorted cell's lowest empty orbital is 65% on Bi and 35% on O, counting only what lies within spheres about the atoms, which would miss much of it if it is s-like.", "No self-trapped electron was found. From the likeliest starting structure it spread too far to count as localised in both functionals, even when the forces that it exerts on the atoms were artificially increased. So the trapping energy is given as 0. A large polaron, wider than the cell, isn't ruled out.", "The remaining notes are on the crystal's structure and ground state.", "The crystal's relaxation began in space group C2/m with 14 atoms in the primitive cell, and ended within 0.03 Å of a smaller cell in that group.", "Another structure of this formula, one built by analogy with a form of MgSb₂O₄, in space group P4_2/mbc, lies 39 meV per atom below the crystal.", "Without spin–orbit coupling, a wide gap in r²SCAN of an oxide of Bi is typically within about 10% of the measured edge of absorption."]}, "run_times": {"this_property": ["Our DFT code, r²SCAN single point, 2 runs (7 atoms): 7 s (108 k-points) and 19 s (450 k-points) on 4 vCPUs.", "Our DFT code, r²SCAN DFPT Γ-point phonons, permittivity and Born charges with their ground state (7 atoms, 108 k-points, further k-points of its own for the field's response): 13 s on 16 vCPUs (AMD EPYC).", "pydefect, finite-size charge corrections: 2 s on 4 vCPUs (AMD EPYC)."]}}